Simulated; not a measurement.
{"formula": "MoHS", "space_group": "P2_1/m", "property": "relaxed structure and formation energy", "method": {"name": "r²SCAN+rVV10", "program": "dft", "known_error": "On layered crystals in our tests, it missed measured formation enthalpies by 0.08 eV per atom and volumes by 1.9% on average. Its competing phases and elements may have used any of our builds. Put on one zero, their energies agreed within 0.13 meV per atom in nine of ten, but about one magnetic run in fifty ended in another state."}, "notes": ["A learned potential took the relaxation's first steps, and DFT finished it. No distortion of lower symmetry was looked for, except any that an order of spins or orbitals brings, so the crystal may be unstable against one.", "The hull is built from a list of measured and predicted phases of these elements, in the same method. Most of those were relaxed by a learned potential and then loosely by DFT, which in a few left the potential's cell as it was.", "In our tests the cohesive energies of 22 transition metals missed by 0.4 eV per atom on average, and a compound carries its elements' errors in proportion.", "The states at the Fermi level are averaged over about 0.1 eV.", "The formation energy leaves out zero-point energy, which matters with so much hydrogen.", "The formation energy is relative to bcc Mo, H₂ molecules and orthorhombic S₈.", "Our list of phases has no other structure of this formula, so none was compared."], "values": {"formation_energy_eV_per_atom": -0.419, "energy_above_hull_meV_per_atom": 85, "cohesive_energy_eV_per_atom": 4.22, "band_gap_eV": 0.0, "states_at_fermi_level_per_eV_per_atom": 0.31, "unenhanced_sommerfeld_coefficient_mJ_per_K2_per_mol_of_atoms": 0.73, "density_g_per_cm3": 4.96, "volume_Å3_per_atom": 14.41, "magnetic_order": "none", "dimensions_of_bonding": 2, "is_polar": false, "nearest_neighbours_Å": {"Mo–H": 1.9, "Mo–S": 2.36}, "neighbours": {"Mo": "3 H (1 at 1.90 and 2 at 2.02 Å), 3 S at 2.36 Å and 2 Mo at 2.70 Å [MoH₃S₃ octahedron, uneven bonds, angles 80 to 110°]", "H": "3 Mo (1 at 1.90 and 2 at 2.02 Å)", "S": "3 Mo at 2.36 Å"}, "lowest_mixture_of_other_formulas": [{"formula": "MoS2", "space_group": "P6_3/mmc", "share_of_atoms": 0.5, "formation_energy_eV_per_atom": -0.991, "structure_is_from": "the Materials Project"}, {"formula": "Mo4H5", "space_group": "P-3m1", "share_of_atoms": 0.375, "formation_energy_eV_per_atom": -0.019, "structure_is_from": "our own calculations"}, {"formula": "H2", "space_group": "I4/mmm", "share_of_atoms": 0.125, "formation_energy_eV_per_atom": -0.004, "structure_is_from": "the Materials Project"}], "energy_above_that_mixture_meV_per_atom": 85}, "structure": {"cell": {"a": 4.761, "b": 3.108, "c": 6.057, "beta": 105.3}, "sites": [["Mo", "2e", 0.2368, 0.25, 0.0186], ["H", "2e", 0.6464, 0.25, 0.151], ["S", "2e", 0.8211, 0.25, 0.704]], "relaxed_in": "r²SCAN+rVV10", "before_relaxation": {"source": "a calculated one from the Alexandria database", "space_group": "P2_1/m", "cell": {"a": 4.857, "b": 3.08, "c": 6.572, "beta": 104.97}, "sites": [["Mo", "2e", 0.2404, 0.25, 0.0133], ["H", "2e", 0.6464, 0.25, 0.1427], ["S", "2e", 0.8265, 0.25, 0.7287]]}}, "notes_on_the_results": {"notes": ["Through its 3 H and 3 S, Mo shares edges with 6 Mo.", "The strongest bonds, judged by their lengths, form layers, and the shortest contact between those is H–S at 3.23 Å. Between atoms other than H it is S–S at 3.69 Å.", "No lower state came from starting with parallel or opposed spins."]}, "run_times": {"relaxation_and_ground_state": ["The learned potential PET-MAD, first guess at the structure, which DFT may not use (6 atoms): 13 s on 4 vCPUs (Intel Xeon).", "r²SCAN+rVV10 single point, 8 runs (6 atoms): from 8 s (360 k-points, light settings) to 36 s (360 k-points, spin-polarised, light settings) on 4 vCPUs (Intel Xeon), summing to 1.9 min.", "r²SCAN+rVV10 single point, 4 runs (12 atoms, 180 k-points, spin-polarised, light settings): 7 to 8 s each on 16 vCPUs (Intel Xeon), summing to 30 s.", "r²SCAN+rVV10 relaxation, 2 runs (6 atoms): 12 s (384 k-points, 10 steps) and 21 s (1,008 k-points, 9 steps) on 16 vCPUs (Intel Xeon).", "r²SCAN+rVV10 single point with band energies (6 atoms, 540 k-points, bands at 660 k-points): 9 s on 16 vCPUs (Intel Xeon).", "Together these used 28 vCPU-minutes."]}}